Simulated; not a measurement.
{"series": "XPS lines: the dangling bonds of one stack, in a stack of GeO₂ on Ge(001)", "what_changes": "its site. The atom with the hole differs too, as each member says", "about": "These values are gathered from the members' own records, and the series may have further members that aren't given here. A pair of members is compared in the methods that have both. The methods disagree on it if two put it in opposite orders, each by more than any stated margin, and it's otherwise too close to tell if one is within that margin. Signs are counted likewise. A percentage is null where the mean size is within the margin. Agreement between methods doesn't show that they're right.", "quantities": [{"quantity": "the change that the defect makes in an atom's Ge 2p binding energy, in eV, with the defect in charge −1", "methods_and_checks": ["XPS binding energies by ΔSCF in VASP 6.6.1, with plane waves to 420 eV and PAW potentials, in the screened hybrid HSE06, the meta-GGA r²SCAN and the GGA PBEsol, each self-consistent. A binding energy is the total energy with one core electron taken from one atom, less the ground state's, with the atoms held. The valence electrons relax about the hole. The hole is spherical and has no spin, and the other core electrons are frozen, so there are no multiplets, spin–orbit splittings, satellites or widths. The structures were relaxed beforehand in our DFT code's HSE06. The runs have the one k-point (¼, ¼, ¼). The electron leaves the cell, and the hole's periodic images are removed by this study's own solution of Komsa and Pasquarello's model, with the layers' calculated optical permittivities. That leaves a lone hole at its nearest interface, with the thick layer on each side going on for ever, and with any layer of under 8.5 Å between them as it is. No layer has free carriers. The defect has the lowest form that a search found near its site, from starts that were built by rule or proposed by learned potentials. It's named as it was built, and its bonds show what it became. Only a few of the added and near atoms have a hole. Most near ones were picked for a bond to an added atom or for the largest change of their potential in our DFT code, so they aren't typical. Each charge has the spin that a search for lower electronic states found in our DFT code, and keeps it with the hole. Of the charges that stayed at the defect, those given are up to three that HSE06 has lowest as the Fermi level crosses the gap of Ge, with the one at its top, and the neutral one of a bare O vacancy. None under −4 was tried, and those over +4 only for some impurities and added protons. The defect's own images are removed by that model too, with static permittivities, and its cell is lined up with the clean stack at the far atoms. Each binding energy is calculated as a difference from the same line in a gas. A shift uses no measured value. The valence edge of Ge is its bulk's, at the layer's middle in the clean stack, in each functional's own bands, and a crystal's includes spin–orbit coupling. Its distance from this cell's last filled level is our DFT code's, with r²SCAN's for PBEsol. A measurement from the Fermi level is higher by that level's height over the edge. Against measurements, this study's HSE06 values (r²SCAN's at metals) were off on average by 0.32 eV (28.4%) in 55 shifts of atoms at interfaces or defects (with the right sign in 50 of the 51 of 0.3 eV or more), 0.33 eV (12.1%) in 16 shifts between layers (with the right sign in 16 of the 16 of 0.3 eV or more) and 0.42 eV (42% of a typical shift of 1 eV) in 38 lines counted from another element's or from a metal's Fermi level. Our marks are 25% with nine right signs in ten for each of the first two groups, and 0.5 eV for the third. By those, the first misses. Without GeO₂'s values, whose miss led us to change Ge's PAW file, the first group was 0.29 eV (26.6%) off, and the first misses. 49 more measured values have no calculated one. A measured peak's assignment to a bonding is itself often inferred, and some were measured on another shell, as Ga's and Ge's 3d. Of the shifts in the first two groups, Ge's 5 were 0.70 eV (39%) off, too small. As a test of the frozen core, HSE06's shifts between gas molecules were set against all-electron ΔSCF in PySCF: Ge 2p was, on average over 4 shifts, 0.04 eV (1%) too large. Each value is one atom's, in one small model, and atoms of one bonding differ by a few tenths of an eV in a glass. The core is frozen but for the hole."], "members": [{"member": "a dangling bond on Ge, backed by three Ge (built at H101), 1.3 Å into the Ge from interface 2: Ge6, 0.0 Å from the defect's centre, with bonds to three Ge", "HSE06": -1.14, "r²SCAN": -1.12, "PBEsol": -0.94}, {"member": "a dangling bond on Ge, backed by three Ge (built at H102), 1.1 Å into the Ge from interface 2: Ge4, 0.0 Å from the defect's centre, with bonds to three Ge", "HSE06": -0.91, "r²SCAN": -0.88, "PBEsol": -0.69}, {"member": "a dangling bond on Ge, backed by three Ge (built at H98), 0.6 Å into the Ge from interface 1: Ge93, 0.0 Å from the defect's centre, with bonds to three Ge", "HSE06": -0.99, "r²SCAN": -0.96, "PBEsol": -0.78}, {"member": "a dangling bond on Ge, backed by three O (built at H104), 3.4 Å into the amorphous GeO₂ from interface 2: Ge103, 0.0 Å from the defect's centre, with bonds to three O", "HSE06": -2.43, "r²SCAN": -2.36, "PBEsol": -2.21}, {"member": "a dangling bond on Ge, backed by two Ge and one O (built at H99), 0.3 Å into the Ge from interface 1: Ge91, 0.0 Å from the defect's centre, with bonds to two Ge and one O", "HSE06": -1.04, "r²SCAN": -1.03, "PBEsol": -0.85}, {"member": "a dangling bond on O, backed by one Ge (built at H106), 5.1 Å into the amorphous GeO₂ from interface 2: Ge107, 1.7 Å from the defect's centre, with bonds to four O", "HSE06": -2.03, "r²SCAN": -1.95, "PBEsol": -1.87}], "agreement": {"margin": 0.1, "all methods": {"on_each_member's_sign": {"agree": 6, "disagree": 0}, "on_each_pair's_order": {"agree": 12, "disagree": 0, "too_close_to_tell": 3}}, "r²SCAN against HSE06": {"on_each_member's_sign": {"agree": 6, "disagree": 0}, "on_each_pair's_order": {"agree": 12, "disagree": 0, "too_close_to_tell": 3}, "mean_difference": 0.04, "mean_absolute_difference_as_percent_of_the_mean_size": 2.8, "mean_absolute_difference_in_changes_between_members_as_percent_of_their_mean_size": 4.6}, "PBEsol against HSE06": {"on_each_member's_sign": {"agree": 6, "disagree": 0}, "on_each_pair's_order": {"agree": 12, "disagree": 0, "too_close_to_tell": 3}, "mean_difference": 0.2, "mean_absolute_difference_as_percent_of_the_mean_size": 14.1, "mean_absolute_difference_in_changes_between_members_as_percent_of_their_mean_size": 3.7}}}, {"quantity": "the change that the defect makes in an atom's O 1s binding energy, in eV, with the defect in charge −1", "methods_and_checks": ["XPS binding energies by ΔSCF in VASP 6.6.1, with plane waves to 420 eV and PAW potentials, in the screened hybrid HSE06, the meta-GGA r²SCAN and the GGA PBEsol, each self-consistent. A binding energy is the total energy with one core electron taken from one atom, less the ground state's, with the atoms held. The valence electrons relax about the hole. The hole is spherical and has no spin, and the other core electrons are frozen, so there are no multiplets, spin–orbit splittings, satellites or widths. The structures were relaxed beforehand in our DFT code's HSE06. The runs have the one k-point (¼, ¼, ¼). The electron leaves the cell, and the hole's periodic images are removed by this study's own solution of Komsa and Pasquarello's model, with the layers' calculated optical permittivities. That leaves a lone hole at its nearest interface, with the thick layer on each side going on for ever, and with any layer of under 8.5 Å between them as it is. No layer has free carriers. The defect has the lowest form that a search found near its site, from starts that were built by rule or proposed by learned potentials. It's named as it was built, and its bonds show what it became. Only a few of the added and near atoms have a hole. Most near ones were picked for a bond to an added atom or for the largest change of their potential in our DFT code, so they aren't typical. Each charge has the spin that a search for lower electronic states found in our DFT code, and keeps it with the hole. Of the charges that stayed at the defect, those given are up to three that HSE06 has lowest as the Fermi level crosses the gap of Ge, with the one at its top, and the neutral one of a bare O vacancy. None under −4 was tried, and those over +4 only for some impurities and added protons. The defect's own images are removed by that model too, with static permittivities, and its cell is lined up with the clean stack at the far atoms. Each binding energy is calculated as a difference from the same line in a gas, and put on an absolute scale by the measured O 1s at 539.9 eV in H₂O (as given in Huang, J. Chem. Theory Comput., 20, 7990, 2024). A shift uses no measured value. The valence edge of Ge is its bulk's, at the layer's middle in the clean stack, in each functional's own bands, and a crystal's includes spin–orbit coupling. Its distance from this cell's last filled level is our DFT code's, with r²SCAN's for PBEsol. A measurement from the Fermi level is higher by that level's height over the edge. Against measurements, this study's HSE06 values (r²SCAN's at metals) were off on average by 0.32 eV (28.4%) in 55 shifts of atoms at interfaces or defects (with the right sign in 50 of the 51 of 0.3 eV or more), 0.33 eV (12.1%) in 16 shifts between layers (with the right sign in 16 of the 16 of 0.3 eV or more) and 0.42 eV (42% of a typical shift of 1 eV) in 38 lines counted from another element's or from a metal's Fermi level. Our marks are 25% with nine right signs in ten for each of the first two groups, and 0.5 eV for the third. By those, the first misses. Without GeO₂'s values, whose miss led us to change Ge's PAW file, the first group was 0.29 eV (26.6%) off, and the first misses. 49 more measured values have no calculated one. A measured peak's assignment to a bonding is itself often inferred, and some were measured on another shell, as Ga's and Ge's 3d. Of the shifts in the first two groups, O's 12 were 0.50 eV (32.1%) off. As a test of the frozen core, HSE06's shifts between gas molecules were set against all-electron ΔSCF in PySCF: O 1s was, on average over 15 shifts, 0.02 eV (1%) off. Each value is one atom's, in one small model, and atoms of one bonding differ by a few tenths of an eV in a glass. The core is frozen but for the hole."], "members": [{"member": "a dangling bond on Ge, backed by three Ge (built at H101), 1.3 Å into the Ge from interface 2: O176, 3.6 Å from the defect's centre, with bonds to two Ge", "HSE06": -0.65, "r²SCAN": -0.6, "PBEsol": -0.54}, {"member": "a dangling bond on Ge, backed by three Ge (built at H102), 1.1 Å into the Ge from interface 2: O179, 4.2 Å from the defect's centre, with bonds to two Ge", "HSE06": -0.28, "r²SCAN": -0.25, "PBEsol": -0.2}, {"member": "a dangling bond on Ge, backed by three Ge (built at H98), 0.6 Å into the Ge from interface 1: O183, 3.7 Å from the defect's centre, with bonds to two Ge", "HSE06": -0.5, "r²SCAN": -0.45, "PBEsol": -0.39}, {"member": "a dangling bond on Ge, backed by three O (built at H104), 3.4 Å into the amorphous GeO₂ from interface 2: O152, 1.9 Å from the defect's centre, with bonds to two Ge", "HSE06": -2.0, "r²SCAN": -1.89, "PBEsol": -1.79}, {"member": "a dangling bond on Ge, backed by three O (built at H104), 3.4 Å into the amorphous GeO₂ from interface 2: O166, 4.2 Å from the defect's centre, with bonds to two Ge", "HSE06": -0.45, "r²SCAN": -0.43, "PBEsol": -0.41}, {"member": "a dangling bond on Ge, backed by two Ge and one O (built at H99), 0.3 Å into the Ge from interface 1: O165, 1.8 Å from the defect's centre, with bonds to two Ge", "HSE06": -0.8, "r²SCAN": -0.76, "PBEsol": -0.65}, {"member": "a dangling bond on O, backed by one Ge (built at H106), 5.1 Å into the amorphous GeO₂ from interface 2: O105, 0.0 Å from the defect's centre, with bonds to one Ge", "HSE06": -4.54, "r²SCAN": -4.4, "PBEsol": -4.18}], "agreement": {"margin": 0.1, "all methods": {"on_each_member's_sign": {"agree": 7, "disagree": 0}, "on_each_pair's_order": {"agree": 20, "disagree": 0, "too_close_to_tell": 1}}, "r²SCAN against HSE06": {"on_each_member's_sign": {"agree": 7, "disagree": 0}, "on_each_pair's_order": {"agree": 20, "disagree": 0, "too_close_to_tell": 1}, "mean_difference": 0.0629, "mean_absolute_difference_as_percent_of_the_mean_size": 4.8, "mean_absolute_difference_in_changes_between_members_as_percent_of_their_mean_size": 3.3}, "PBEsol against HSE06": {"on_each_member's_sign": {"agree": 7, "disagree": 0}, "on_each_pair's_order": {"agree": 20, "disagree": 0, "too_close_to_tell": 1}, "mean_difference": 0.151, "mean_absolute_difference_as_percent_of_the_mean_size": 11.5, "mean_absolute_difference_in_changes_between_members_as_percent_of_their_mean_size": 7.8}}}, {"quantity": "the change that the defect makes in an atom's O 1s binding energy, in eV, with the defect in charge 0", "methods_and_checks": ["XPS binding energies by ΔSCF in VASP 6.6.1, with plane waves to 420 eV and PAW potentials, in the screened hybrid HSE06, the meta-GGA r²SCAN and the GGA PBEsol, each self-consistent. A binding energy is the total energy with one core electron taken from one atom, less the ground state's, with the atoms held. The valence electrons relax about the hole. The hole is spherical and has no spin, and the other core electrons are frozen, so there are no multiplets, spin–orbit splittings, satellites or widths. The structures were relaxed beforehand in our DFT code's HSE06. The runs have the one k-point (¼, ¼, ¼). The electron leaves the cell, and the hole's periodic images are removed by this study's own solution of Komsa and Pasquarello's model, with the layers' calculated optical permittivities. That leaves a lone hole at its nearest interface, with the thick layer on each side going on for ever, and with any layer of under 8.5 Å between them as it is. No layer has free carriers. The defect has the lowest form that a search found near its site, from starts that were built by rule or proposed by learned potentials. It's named as it was built, and its bonds show what it became. Only a few of the added and near atoms have a hole. Most near ones were picked for a bond to an added atom or for the largest change of their potential in our DFT code, so they aren't typical. Each charge has the spin that a search for lower electronic states found in our DFT code, and keeps it with the hole. Of the charges that stayed at the defect, those given are up to three that HSE06 has lowest as the Fermi level crosses the gap of Ge, with the one at its top, and the neutral one of a bare O vacancy. None under −4 was tried, and those over +4 only for some impurities and added protons. The defect's own images are removed by that model too, with static permittivities, and its cell is lined up with the clean stack at the far atoms. Each binding energy is calculated as a difference from the same line in a gas, and put on an absolute scale by the measured O 1s at 539.9 eV in H₂O (as given in Huang, J. Chem. Theory Comput., 20, 7990, 2024). A shift uses no measured value. The valence edge of Ge is its bulk's, at the layer's middle in the clean stack, in each functional's own bands, and a crystal's includes spin–orbit coupling. Its distance from this cell's last filled level is our DFT code's, with r²SCAN's for PBEsol. A measurement from the Fermi level is higher by that level's height over the edge. Against measurements, this study's HSE06 values (r²SCAN's at metals) were off on average by 0.32 eV (28.4%) in 55 shifts of atoms at interfaces or defects (with the right sign in 50 of the 51 of 0.3 eV or more), 0.33 eV (12.1%) in 16 shifts between layers (with the right sign in 16 of the 16 of 0.3 eV or more) and 0.42 eV (42% of a typical shift of 1 eV) in 38 lines counted from another element's or from a metal's Fermi level. Our marks are 25% with nine right signs in ten for each of the first two groups, and 0.5 eV for the third. By those, the first misses. Without GeO₂'s values, whose miss led us to change Ge's PAW file, the first group was 0.29 eV (26.6%) off, and the first misses. 49 more measured values have no calculated one. A measured peak's assignment to a bonding is itself often inferred, and some were measured on another shell, as Ga's and Ge's 3d. Of the shifts in the first two groups, O's 12 were 0.50 eV (32.1%) off. As a test of the frozen core, HSE06's shifts between gas molecules were set against all-electron ΔSCF in PySCF: O 1s was, on average over 15 shifts, 0.02 eV (1%) off. Each value is one atom's, in one small model, and atoms of one bonding differ by a few tenths of an eV in a glass. The core is frozen but for the hole."], "members": [{"member": "a dangling bond on Ge, backed by three Ge (built at H101), 1.5 Å into the Ge from interface 2: O176, 3.5 Å from the defect's centre, with bonds to two Ge", "HSE06": -0.06, "r²SCAN": -0.07}, {"member": "a dangling bond on Ge, backed by three Ge (built at H102), 1.4 Å into the Ge from interface 2: O179, 4.2 Å from the defect's centre, with bonds to two Ge", "HSE06": 0.0, "r²SCAN": 0.0}, {"member": "a dangling bond on Ge, backed by three Ge (built at H98), 0.8 Å into the Ge from interface 1: O183, 3.7 Å from the defect's centre, with bonds to two Ge", "HSE06": -0.03, "r²SCAN": -0.03}, {"member": "a dangling bond on Ge, backed by three O (built at H104), 3.6 Å into the amorphous GeO₂ from interface 2: O166, 3.9 Å from the defect's centre, with bonds to two Ge", "HSE06": 0.01}, {"member": "a dangling bond on Ge, backed by two Ge and one O (built at H99), 0.8 Å into the Ge from interface 1: O165, 1.8 Å from the defect's centre, with bonds to two Ge", "HSE06": -0.07, "r²SCAN": -0.08}], "agreement": {"margin": 0.1, "r²SCAN against HSE06": {"on_each_member's_sign": {"agree": 0, "disagree": 0, "too_close_to_tell": 4}, "on_each_pair's_order": {"agree": 0, "disagree": 0, "too_close_to_tell": 6}, "mean_difference": -0.005, "mean_absolute_difference_as_percent_of_the_mean_size": null, "mean_absolute_difference_in_changes_between_members_as_percent_of_their_mean_size": null}}}]}